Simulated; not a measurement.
{"formula": "Cd3Mn2Te5", "space_group": "I-4m2", "property": "magnetic ordering temperature, exchange couplings and magnons", "method": {"name": "r²SCAN linear response, with a classical Monte Carlo", "program": "The DFT code and UppASD 6.0.2", "known_error": "On insulators it came within a fifth of the measured ordering temperature for 10 of 16 in our first test, but within a quarter for only 3 of 11 in a second, where it gave 0.5 to 5 times the measured one."}, "notes": ["The spins are turned slightly, with all the electrons free to relax, and the energy is mapped on E = −Σ J e·e over pairs of unit vectors, so a positive J favours parallel spins.", "The magnons are from linear spin-wave theory without anisotropy.", "The response is on a k-mesh of 30 points, with 212 empty bands and a smearing of 0.05 eV.", "The Curie–Weiss temperature is much rougher than an ordering temperature, and can have the wrong sign where couplings compete.", "A coupling's neighbours are the number of such pairs that an atom of its first site has, on average.", "With the same couplings, quantum spins S would have mean-field and Curie–Weiss temperatures (S + 1)/S times as large as these classical ones.", "For Cr, Mn, Fe and Ni, r²SCAN's couplings are about 1.1 to 1.7 times too strong (judging by Alaei et al., arXiv:2504.15764). Classical spins order too low, which partly hides that in the temperature.", "The values leave out spin–orbit coupling.", "The remaining notes are on the crystal's structure and ground state.", "Without a U, the gap in r²SCAN+rVV10 of a compound with moments on an open d shell can be several times too narrow.", "With spin–orbit coupling a gap in r²SCAN+rVV10 is usually too narrow, so it needn't be nearer the real one than the gap without.", "r²SCAN+rVV10 can choose the wrong magnetic order, or give one to a crystal that really has none."], "caution": "Some of these results are doubtful; see the notes after them.", "structure": {"cell": {"a": 4.543, "c": 32.017}, "sites": [["Cd", "2a", 0, 0, 0], ["Cd", "4e", 0, 0, 0.1981], ["Mn", "4e", 0, 0, 0.401], ["Te", "2c", 0, 0.5, 0.25], ["Te", "4f", 0, 0.5, 0.0522], ["Te", "4f", 0, 0.5, 0.6459]], "relaxed_in": "r²SCAN+rVV10", "starting_structure": "a calculated one, made by putting other elements into a structure from the Materials Project or the Crystallography Open Database and relaxing it with the learned potential PET-OMat"}, "values": {"neel_temperature_K": 98, "mean_field_temperature_K": 185, "curie_weiss_temperature_K": -197, "model_keeps_the_order": true, "magnon_bandwidth_meV": 20, "fastest_magnon_speed_km_per_s": 9.9, "slowest_magnon_speed_km_per_s": 0.1, "mean_spins_with_what_they_induce_μB": {"Mn": 4.89}, "chief_couplings": [{"pair": "Mn–Mn", "distance_Å": 4.54, "neighbours": 4, "spins": "opposed", "J_meV": -11.5}, {"pair": "Mn–Mn", "distance_Å": 7.8, "neighbours": 4, "spins": "parallel", "J_meV": -0.35}, {"pair": "Mn–Mn", "distance_Å": 9.03, "neighbours": 4, "spins": "opposed", "J_meV": -1.0}]}, "ground_state": {"method": "r²SCAN+rVV10", "program": "dft", "energy_above_hull_meV_per_atom": 12, "magnetic_order": "antiferromagnetic"}, "notes_on_the_results": {"notes": ["In this calculation it is an insulator.", "All of one atom's couplings add up to: Mn +47.7 meV. In such a sum each counts as positive where it favours this order. The model fades them out between 7 and 14 Å, and each sum is of the faded ones, though the chief couplings are given whole. In the model, parallel spins lie 49 meV per spin above this order, with the structure held.", "In the model this order is stable against every small turn, so no spiral, canting or other order lies lower.", "In one direction its order has next to no stiffness, since its layers or chains are hardly coupled or since couplings cancel, and a lone layer or chain of such spins never quite orders. So the Monte Carlo's figure is only an estimate: the temperature at which the order spreads across the finite sample that was simulated, or across one of its layers. Whether and where the real crystal orders would depend on its anisotropy and on quantum fluctuations, which are left out.", "The remaining notes are on the crystal's structure and ground state.", "The ground state's band edges weren't searched for again with spin–orbit coupling, so its gap with that may be too wide."]}, "run_times": {"this_property": ["r²SCAN single point (20 atoms, 36 k-points, spin-polarised, light settings): 12 s on 16 vCPUs (Intel Xeon).", "r²SCAN single point with exchange couplings (20 atoms, 30 k-points, spin-polarised): 4.1 min on 16 vCPUs (AMD EPYC).", "UppASD, classical Heisenberg Monte Carlo temperature scan with the model's ground state and spin waves (4 spins and 130 couplings per cell, supercells of some thousands of spins): 36 s on 16 vCPUs (AMD EPYC).", "Together these used 79 vCPU-minutes."]}}